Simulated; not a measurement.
{"formula": "InAlTe3", "space_group": "Cc", "property": "point defect", "of": {"defect": "In vacancy"}, "method": {"name": "HSE06 supercell at one k-point, with the atoms held where r²SCAN+rVV10 left them after a search in PBEsol, and corrected for its size", "program": "VASP 6.6.1, with our DFT code for the band gap and the permittivities, our DFT code for the search for higher spins, and pydefect 0.10.1 for the correction"}, "notes": ["Charges from +3 to −3 were calculated, in a supercell of 50 atoms whose images lie 11.8 Å apart. There, at one mean-value k-point, away from Γ, VASP relaxed 49 defect structures with PBEsol, and then, with r²SCAN+rVV10, the best at each charge that the defect held. A relaxation stops, often at its first step in the second functional, once it is predicted to gain under 4 meV more in the first or 8 meV in the second, and that gain is counted. One that runs out of steps may have up to 50 meV left. The size correction (after Kumagai and Oba) uses a static permittivity of 10.4 to 13.3 by axis.", "At a charge of −1 or above, the vacancy's holes can bond the anions around it in many ways. So further starting structures brought those anions together, or moved one towards the empty site. The most promising new structures, if any, were also relaxed in r²SCAN+rVV10, and count where it finds them clearly lower. A still lower one isn't ruled out.", "The remaining notes are on the crystal's structure and ground state.", "The gap in r²SCAN+rVV10 is typically 20 to 30% too narrow, by our tests.", "With spin–orbit coupling a gap in r²SCAN+rVV10 is usually too narrow, so it needn't be nearer the real one than the gap without."], "caution": "Some of these results are doubtful; see the notes after them.", "structure": {"cell": {"a": 7.405, "b": 13.027, "c": 7.349, "beta": 106.73}, "sites": [["In", "4a", 0, 0.2481, 0], ["Al", "4a", 0.0296, 0.4167, 0.5079], ["Te", "4a", 0.3629, 0.0712, 0.6335], ["Te", "4a", 0.3873, 0.4259, 0.6466], ["Te", "4a", 0.4001, 0.2603, 0.0996]], "relaxed_in": "r²SCAN+rVV10", "starting_structure": "a calculated one, made by putting other elements into a structure from the Materials Project or the Crystallography Open Database and relaxing it with the learned potential PET-OMat"}, "values": {"host_band_gap_eV": 1.6, "stable_charges": [1, 0, -1, -2, -3], "transition_levels": [{"charges": "+1/0", "above_valence_band_eV": null, "below_conduction_band_eV": null}, {"charges": "0/-1", "above_valence_band_eV": null, "below_conduction_band_eV": null}, {"charges": "-1/-2", "above_valence_band_eV": null, "below_conduction_band_eV": null}, {"charges": "-2/-3", "above_valence_band_eV": 1.25, "below_conduction_band_eV": 0.35}]}, "ground_state": {"method": "r²SCAN+rVV10", "program": "our DFT code", "energy_above_hull_meV_per_atom": 0, "magnetic_order": "none"}, "notes_on_the_results": {"notes": ["VASP then ran HSE06 on six of the defect's structures and on the perfect cell, with the atoms held. Those are the states that were stable in r²SCAN or might become so, and the hybrid hasn't tested any other charge. The valence-band top is the perfect cell's highest level, moved by r²SCAN's step from its k-point to the true top, and the gap of 1.6 eV is HSE06's by our DFT code. These values leave out spin–orbit coupling, which narrows the ground state's gap by 0.14 eV.", "A hybrid can put a charge's structures and spins in another order than r²SCAN+rVV10 does, and tends to favour bonds between anions. So any other one that r²SCAN+rVV10 had relaxed was to be repeated too, if by r²SCAN+rVV10's differences of energy it would come within 0.2 eV of being stable in HSE06, within 0.5 eV at a charge that HSE06 hadn't yet run, or within 0.8 eV where it has more such bonds than r²SCAN+rVV10's choice. None came so near.", "As the Fermi level rises through the gap, the defect's charge goes from +1 to 0, then −1, then −2, then −3. (−2/−3) lies 1.25 eV above the valence-band top and 0.35 eV below the conduction-band bottom.", "At a charge of −3, its 4 nearest Te (at first 2.74 to 2.85 Å away) move about 0.3 Å inwards. At a charge of −2, with one unpaired electron and 86% of the atoms' spin on two Te, its 4 nearest Te (at first 2.74 to 2.85 Å away) move by up to 0.3 Å outwards and 0.6 Å inwards. At a charge of −1, its 4 nearest Te (at first 2.74 to 2.85 Å away) move by up to 0.6 Å outwards and 0.7 Å inwards, and two Te have formed a bond of 2.82 Å. At a charge of 0, with one unpaired electron and 83% of the atoms' spin on two Te, its 4 nearest Te (at first 2.74 to 2.85 Å away) move by up to 0.6 Å outwards and 0.4 Å inwards, and two Te have formed a bond of 2.81 Å. At a charge of +1, its 4 nearest Te (at first 2.74 to 2.85 Å away) move by up to 0.6 Å outwards and 0.4 Å inwards, and 4 atoms have between them formed 2 Te–Te bonds of 2.81 to 2.86 Å.", "Where a closed shell's last filled and first empty orbitals lay close in energy and were at least partly localised, our DFT code relaxed it in r²SCAN+rVV10 both without spin and as a triplet. For the charge of +1, where they lay 0.55 eV apart, the triplet lies 0.32 eV higher than the closed shell once the spread carriers have moved with the band edges (0.08 eV higher before). So the spin at +1 is unsure in r²SCAN+rVV10. Our DFT code then ran HSE06 on both spins, each held at its own structure in r²SCAN+rVV10. In HSE06 the triplet at +1 is 0.29 eV higher than the closed shell. At the closed shell's structure instead, the triplet lies 0.86 eV higher than the closed shell. No state with opposed spins and no net moment was sought.", "The charges 0 and −2 are stable by 0.05 eV at most, which is within this method's error, so they may not all be stable.", "At one or more charges, the potentials at the distant atoms, on which the correction for the supercell's size is aligned, disagree among themselves. So that correction is unusually uncertain there, and the values that it's likeliest to spoil aren't given."], "on_the_method": {"known_error": "This sort of defect wasn't checked systematically, but donors' levels deeper than 0.1 eV were 0.3 eV from measured ones on average, and anion vacancies' 0.5 eV."}}, "run_times": {"this_property": ["Our DFT code, r²SCAN single point, 2 runs (10 atoms): 8 s (3×3×3 k-mesh) and 29 s (5×5×5 k-mesh) on 4 vCPUs (Intel Xeon 6975P-C).", "Our DFT code, r²SCAN single point with band energies, 2 runs (10 atoms, 3×3×3 k-mesh): 10 s (bands at 26 k-points) and 93 s (bands at 79 k-points) on 4 vCPUs (AMD EPYC).", "Our DFT code, r²SCAN single point with band energies (10 atoms, 3×3×3 k-mesh, bands at 17 k-points): 6 s on 16 vCPUs (Intel Xeon).", "Our DFT code, HSE06 single point with band energies (10 atoms, 45 k-points, bands at 4 k-points): 2.6 min on 16 vCPUs (AMD EPYC).", "Our DFT code, r²SCAN single point with band energies (10 atoms, 4×4×4 k-mesh, bands at 4 k-points): 19 s on 4 vCPUs (AMD EPYC).", "Our DFT code, r²SCAN DFPT Γ-point phonons, permittivity and Born charges with their ground state (10 atoms, 45 k-points, 5×5×5 k-mesh for the density and further k-points of its own for the field's response): 2.6 min on 16 vCPUs (AMD EPYC).", "pydefect, finite-size charge corrections, 65 runs: 2 to 4 s each on 4 vCPUs, summing to 2.9 min.", "Our DFT code, r²SCAN+rVV10 relaxation of a supercell's atoms, to compare its spins, 4 runs (49 atoms, 1 k-point): from 54 s (3 steps) to 7.2 min (spin-polarised, 5 steps) on 4 vCPUs (Intel Xeon), summing to 13 min.", "Our DFT code, HSE06 single point of a supercell, to compare its spins, 3 runs (49 atoms, 1 k-point): from 3.0 min to 8.9 min (spin-polarised) on 4 vCPUs (Intel Xeon), summing to 19 min.", "Its runs, timed or not, include those on the perfect crystal, and the semilocal search for the defect's structures."]}}